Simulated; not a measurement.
{"formula": "Cs4Mn3Cl10", "space_group": "I4/mmm", "property": "lattice thermal conductivity", "of": {"temperature_K": 600}, "method": {"name": "the phonons' Boltzmann equation with three-phonon, four-phonon and isotope scattering but none by spins, and wave-like tunnelling between branches, on forces from r²SCAN+U+rVV10", "program": "The DFT code, phono3py 4.13 and FourPhonon 1.3, with our own scripts for the force constants", "known_error": "In our tests near 300 K, some in PBEsol, crystals that were too anharmonic for this method or had imaginary modes came out at 0.3 to 4 times the measured value."}, "notes": ["The crystal is taken as perfectly ordered, and any mixing of its elements on one kind of site, as in a solid solution, would usually lower the conductivity, and greatly if their masses differ widely.", "An element's sites are numbered in the order in which the structure lists them.", "Wavevectors q are in the reciprocal axes of the conventional cell.", "The remaining notes are on the crystal's structure and ground state.", "In our tests on five chlorides and bromides, the gap in r²SCAN with a U was up to 1.5 eV too narrow.", "r²SCAN+U+rVV10 can choose the wrong magnetic order, or give one to a crystal that really has none."], "caution": "Some of these results are doubtful; see the notes after them.", "values": {"conductivity_W_per_m_K": null}, "structure": {"cell": {"a": 5.099, "c": 37.121}, "sites": [["Cs", "4e", 0, 0, 0.2987], ["Cs", "4e", 0, 0, 0.4322], ["Mn", "2a", 0, 0, 0], ["Mn", "4e", 0, 0, 0.1381], ["Cl", "4c", 0, 0.5, 0], ["Cl", "4e", 0, 0, 0.0686], ["Cl", "4e", 0, 0, 0.2056], ["Cl", "8g", 0, 0.5, 0.1363]], "relaxed_in": "r²SCAN+U+rVV10 (U = 1.7 eV on Mn)", "starting_structure": "a calculated one from the Alexandria database"}, "ground_state": {"method": "r²SCAN+U+rVV10", "program": "dft", "energy_above_hull_meV_per_atom": 2, "magnetic_order": "antiferromagnetic"}, "notes_on_the_results": {"notes": ["The conductivity isn't settled, since in displacements as large as thermal motion's at 600 K the cubic forces are 37.3% of the harmonic ones, and we trust force constants of the lattice at rest only up to 30%. The fitted force constants give no imaginary phonon.", "Its phonons' widths are on average 13.8% of their frequencies, where we trust this perturbation theory only up to 8%. The solution itself came to 0.57 W/(m K), as a mean over directions. That and the figures below may be far off, and count as no values. In our tests, crystals that were too anharmonic mostly came out at 0.4 to 0.9 times their measured conductivities, but CuI at 4 times. The force constants were fitted to the forces in 34 randomly displaced supercells, with Born charges found by perturbation theory with PBEsol+U, on the crystal as relaxed in that, with a U of 3.9 eV on Mn.", "By direction, the solution came to 0.65 W/(m K) in the plane of a and b, and 0.40 along c.", "The forces are those of the antiferromagnetic state that was calculated, at 0 K. Its spins then have less symmetry than the crystal, so the fit averages the force constants over their domains, and misses the harmonic forces by 0.6%. Heat that the spins carry is left out, and so is their scattering of phonons. That scattering would lower the lattice's part, above all where the spins are disordered. In our test at 300 K, MnF₂, MnO and MnTe, and NiO and Fe₂O₃ with a U, came out at 0.7 to 1.4 times their measured conductivities, but Cr₂O₃ at 3.4 times.", "The heat capacity is 1.45 MJ/(m³ K). In displacements as large as classical thermal motion's, the cubic forces are 37% of the harmonic ones. The strongest bonds set that figure, which says little of a loosely held atom. Over all the modes, most of which carry little heat, the phonons' widths are on average 13.8% of their frequencies. Four-phonon collisions make 19% of the scattering of those that carry the heat.", "Half of the heat is carried by phonons below 37 cm⁻¹, and nine tenths below 155, in a spectrum that reaches 282. Half is carried by free paths of over 3.5 nm, in modes that hold 1.4% of the heat capacity. Half is carried by phonons that are faster than 1.8 km/s, and half by those that live longer than 2.1 ps. These medians follow whichever modes still carry the heat, so more scattering can raise them.", "By frequency, in steps of 20 cm⁻¹ from zero, the shares of the heat are 23, 31, 14, 2, 7, 5, 7, 3, 2 and 3%, with 4% above 200. By branch, counted from the lowest at each wavevector, the first 6 carry 22, 16, 16, 5, 4 and 2%, and the other 45 together 36%.", "These are the 8 modes with the largest shares of the heat on this mesh of 486 wavevectors, each with its number of equivalent wavevectors, its frequency, speed and lifetime, and their joint share: branch 3 at q = (1/9, 0, 1/3), ×8, 27 cm⁻¹, 3.1 km/s, 5.1 ps, 4.5%; branch 1 at q = (1/9, 0, 1/3), ×8, 15 cm⁻¹, 2.2 km/s, 8.5 ps, 3.7%; branch 2 at q = (1/9, 0, 1/3), ×8, 17 cm⁻¹, 2.1 km/s, 7.7 ps, 3.2%; branch 3 at q = (1/9, 0, 0), ×4, 27 cm⁻¹, 3.3 km/s, 5.3 ps, 3.0%; branch 1 at q = (1/9, 0, 0), ×4, 12 cm⁻¹, 2.1 km/s, 13 ps, 2.8%; branch 3 at q = (0, 0, 1/3), ×2, 12 cm⁻¹, 3.8 km/s, 21 ps, 2.2%; branch 1 at q = (1/9, 0, 2/3), ×8, 18 cm⁻¹, 2.1 km/s, 7.3 ps, 2.1%; branch 2 at q = (1/9, 0, 0), ×4, 16 cm⁻¹, 2.2 km/s, 7.7 ps, 1.9%. The modes nearest Γ also stand for the longer waves that the mesh misses, so their shares, and those of the lowest frequencies, depend on the mesh. The four-phonon rates are sampled at random, so the lifetime and share of a mode that is scattered mostly that way can be far off.", "It would be 15% higher without four-phonon scattering, the same with one isotope of each element, and the same by relaxation times. Tunnelling between modes gives 44% of it, or 0.25 W/(m K), which is left out of the shares of the heat above. Our own correction for the longest sound waves, which phono3py's mesh samples poorly, gives 5% of the conductivity. In grains of 100 nm, whose walls scatter every phonon, it is 0.53 W/(m K), or 93% as much. That includes 0.25 W/(m K) of tunnelling, which was calculated again with the walls' scattering added to the modes' widths. Of the heat in those grains, tunnelling aside, half is carried below 40 cm⁻¹ and nine tenths below 160, and the lowest three branches carry 50%. With tunnelling, the conductivity within such a grain is 0.62 W/(m K) along a, 0.62 along b and 0.37 along c. Tunnelling isn't calculated again for the mean values without four-phonon scattering and with one isotope of each element, but is held at 0.25 W/(m K).", "By the fitted force constants, the lowest optical mode at Γ is 24 cm⁻¹, moving the atoms mostly perpendicular to c, with 58% of its kinetic energy on Cs (47% on Cs1 and 11% on Cs2), 29% on Cl (16% on Cl4 and 10% on Cl3) and 13% on Mn (13% on Mn2); and the lowest mode of the waves that double the cell, at the zone-boundary point q = (0, 0, 1), is 7 cm⁻¹, moving the atoms mostly perpendicular to c, with 50% of its kinetic energy on Cs (27% on Cs2 and 22% on Cs1), 34% on Cl (13% on Cl4) and 16% on Mn (10% on Mn2). Under 40 cm⁻¹ the fit can be off by tens of cm⁻¹, and can hide a weak instability. A mode can be low because its atoms are heavy, so these shares needn't show which atom is held most loosely.", "At 600 K its phonons are strongly damped. Heat then also shifts their frequencies, which is left out, and can change the value by a third or more.", "In its harmonic spectrum, by frozen waves, a mode at Γ or on the zone's boundary is too soft, beside the calculation's noise, to be sure of its frequency or that it's real."]}, "run_times": {"this_property": ["Drawing of randomly displaced supercells: 2 s on 4 vCPUs (AMD EPYC).", "r²SCAN+U+rVV10 single point, 38 runs (spin-polarised): from 22 s (102 atoms, 2 k-points) to 4.0 min (170 atoms, 2 k-points) on 16 vCPUs, summing to 57 min.", "PBEsol+U single point, 2 runs (34 atoms, spin-polarised): 12 s (24 k-points) and 14 s (42 k-points) on 16 vCPUs.", "PBEsol+U relaxation (34 atoms, 24 k-points, spin-polarised, 6 steps): 18 s on 16 vCPUs (AMD EPYC).", "PBEsol+U single point with band energies, 2 runs (34 atoms, 42 k-points, spin-polarised): 33 s (bands at 26 k-points) and 34 s (bands at 28 k-points) on 16 vCPUs (AMD EPYC).", "PBEsol+U DFPT permittivity and Born charges with their ground state (34 atoms, 24 k-points, further k-points of its own for the field's response, spin-polarised): 47 s on 16 vCPUs (AMD EPYC).", "phono3py and FourPhonon, phonon Boltzmann transport with three-phonon scattering and randomly sampled four-phonon processes, after a fit of force constants to given forces (17 atoms, 486 three-phonon q-points): 6.2 min on 16 vCPUs (AMD EPYC).", "Together these used 18 vCPU-hours."]}}